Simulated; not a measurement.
{"formula": "Zr5Fe2Au", "space_group": "I4/mcm", "property": "relaxed structure and formation energy", "method": {"name": "r²SCAN", "program": "our DFT code", "known_error": "On magnetic metals in our tests, it missed measured formation enthalpies by 0.08 eV per atom and volumes by 2% on average. Its competing phases and elements may have used any of our builds. Put on one zero, their energies agreed within 0.13 meV per atom in nine of ten, but about one magnetic run in fifty ended in another state."}, "notes": ["A learned potential took the relaxation's first steps, and DFT finished it. No distortion of lower symmetry was looked for, except any that an order of spins or orbitals brings, so the crystal may be unstable against one.", "The values with spin–orbit coupling rest on a further run, with no atom moved and the spins started along c. All the others leave it out. In our tests on six compounds, our DFT code and VASP differed by 0.01 eV per atom on average in the coupling's effect on the formation energy.", "The hull is built from a list of measured and predicted phases of these elements, in the same method. Most of those were relaxed by a learned potential and then loosely by DFT, which in a few left the potential's cell as it was.", "In our tests the cohesive energies of 22 transition metals missed by 0.4 eV per atom on average, and a compound carries its elements' errors in proportion.", "The states at the Fermi level are averaged over about 0.1 eV.", "A label such as Zr1 counts that element's sites, in the structure's order.", "The formation energy is relative to ω-Zr (lower in r²SCAN than its usual form), ferromagnetic bcc Fe and fcc Au.", "Our list of phases has no other structure of this formula, so none was compared.", "r²SCAN puts the magnetic metals Cr, Fe and Co too low in energy beside many of their compounds, so one that has been made can seem unstable, most of all where that element is among its competing phases. In our tests, the formation energies of CoSb, Co₂P, Zr₂Co, HfCo₂, FeGe, FeSi and Cr₃Si lay about 0.1 to 0.2 eV per atom above measured ones, but those of Pt's alloys with Cr or Fe (CrPt₃, FePt, FePt₃ and Fe₃Pt) lay about as far below.", "r²SCAN can give a metal moments that are too large, or that the real one lacks, and can choose the wrong order."], "caution": "Some of these results are doubtful; see the notes after them.", "values": {"formation_energy_eV_per_atom": -0.159, "energy_above_hull_meV_per_atom": 104, "cohesive_energy_eV_per_atom": 5.31, "band_gap_eV": 0.0, "states_at_fermi_level_per_eV_per_atom": 0.82, "unenhanced_sommerfeld_coefficient_mJ_per_K2_per_mol_of_atoms": 1.94, "density_g_per_cm3": 8.21, "volume_Å3_per_atom": 19.32, "magnetic_order": "antiferromagnetic", "kind_of_order_is_decided_in_this_method": true, "net_moment_μB_per_formula_unit": 0.0, "formation_energy_with_spin_orbit_eV_per_atom": -0.173, "band_gap_with_spin_orbit_eV": 0.0, "states_at_fermi_level_with_spin_orbit_per_eV_per_atom": 0.81, "dimensions_of_bonding": 3, "is_polar": false, "nearest_neighbours_Å": {"Zr–Fe": 2.68, "Zr–Au": 2.88}, "neighbours": {"Zr1": "4 Fe at 2.86 Å, 2 Au at 2.88 Å and 8 Zr at 3.22 Å", "Zr2": "3 Fe (2 at 2.68 and 1 at 2.74 Å), 2 Au at 3.03 Å and 7 Zr at 3.16 to 3.37 Å", "Fe": "8 Zr (4 at 2.68, 2 at 2.74 and 2 at 2.86 Å) and 1 Fe at 2.76 Å", "Au": "10 Zr (2 at 2.88 and 8 at 3.03 Å)"}, "lowest_mixture_of_other_formulas": [{"formula": "Zr3Au", "space_group": "Pm-3n", "share_of_atoms": 0.5, "formation_energy_eV_per_atom": -0.375, "structure_is_from": "the Materials Project"}, {"formula": "ZrFe2", "space_group": "Fd-3m", "share_of_atoms": 0.375, "formation_energy_eV_per_atom": -0.199, "structure_is_from": "the Materials Project"}, {"formula": "Zr", "share_of_atoms": 0.125}], "energy_above_that_mixture_meV_per_atom": 104}, "structure": {"cell": {"a": 7.321, "c": 11.538}, "sites": [["Zr", "4c", 0, 0, 0], ["Zr", "16l", 0.1555, 0.6555, 0.1422], ["Fe", "8h", 0.3669, 0.8669, 0], ["Au", "4a", 0, 0, 0.25]], "relaxed_in": "r²SCAN", "before_relaxation": {"source": "a calculated one from the Alexandria database", "space_group": "I4/mcm", "cell": {"a": 7.251, "c": 11.706}, "sites": [["Zr", "4c", 0, 0, 0], ["Zr", "16l", 0.1562, 0.6562, 0.1382], ["Fe", "8h", 0.3647, 0.8647, 0], ["Au", "4a", 0, 0, 0.25]]}}, "notes_on_the_results": {"notes": ["In its magnetic order, a distortion strains the crystal by up to 0.4% and shifts atoms by up to 0.02 Å, which is averaged out in the structure that is given."]}, "run_times": {"relaxation_and_ground_state": ["The learned potential PET-OMat, first guess at the structure, which DFT may not use (16 atoms): 9 s on 4 vCPUs (AMD EPYC).", "Our DFT code, r²SCAN single point, 3 runs (16 atoms): from 27 s (144 k-points, light settings) to 51 s (144 k-points, spin-polarised, light settings) on 4 vCPUs (Intel Xeon), summing to 1.9 min.", "Our DFT code, r²SCAN single point, 19 runs (spin-polarised): from 24 s (32 atoms, 72 k-points, light settings) to 3.1 min (32 atoms, 216 k-points) on 16 vCPUs (Intel Xeon), summing to 18 min.", "Our DFT code, r²SCAN relaxation, 5 runs: from 24 s (16 atoms, 5×5×5 k-mesh, 5 steps) to 1.9 min (32 atoms, 72 k-points, spin-polarised, 5 steps) on 16 vCPUs (Intel Xeon), summing to 5.6 min.", "Our DFT code, r²SCAN single point, 2 runs (16 atoms, spin-polarised, light settings): 1.9 min (144 k-points) and 2.1 min (5×5×5 k-mesh) on 4 vCPUs (Intel Xeon).", "Our DFT code, r²SCAN single point (16 atoms, 128 k-points, spin-polarised, light settings): 29 s on 16 vCPUs (Intel Xeon).", "Our DFT code, r²SCAN single point with band energies (32 atoms, 216 k-points, bands at 100 k-points, spin-polarised): 3.0 min on 16 vCPUs (Intel Xeon).", "Our DFT code, r²SCAN single point with density of states (32 atoms, 32 k-points, 256-point k-mesh for the density of states, spin-polarised): 99 s on 16 vCPUs (Intel Xeon).", "Our DFT code, r²SCAN+SOC single point with density of states (32 atoms, 32 k-points, 256-point k-mesh for the density of states): 7.2 min on 16 vCPUs (Intel Xeon).", "Together these used 10 vCPU-hours."]}}